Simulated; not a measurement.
{"formula": "ZrCuZn5", "space_group": "P4/mmm", "property": "relaxed structure and formation energy", "method": {"name": "r²SCAN", "program": "dft", "known_error": "On alloys and other crystals with few anions or none in our tests, it missed measured formation enthalpies by 0.05 eV per atom and volumes by 1.5% on average. Its competing phases and elements may have used any of our builds. Put on one zero, their energies agreed within 0.13 meV per atom in nine of ten, but about one magnetic run in fifty ended in another state."}, "notes": ["A learned potential took the relaxation's first steps, and DFT finished it. No distortion of lower symmetry was looked for, except any that an order of spins or orbitals brings, so the crystal may be unstable against one.", "The hull is built from a list of measured and predicted phases of these elements, in the same method. Most of those were relaxed by a learned potential and then loosely by DFT, which in a few left the potential's cell as it was.", "In our tests the cohesive energies of 22 transition metals missed by 0.4 eV per atom on average, and a compound carries its elements' errors in proportion.", "The states at the Fermi level are averaged over about 0.1 eV.", "A label such as Zn1 counts that element's sites, in the structure's order.", "The formation energy is relative to ω-Zr (lower in r²SCAN than its usual form), fcc Cu and hcp Zn.", "Our list of phases has no other structure of this formula, so none was compared."], "values": {"formation_energy_eV_per_atom": -0.204, "energy_above_hull_meV_per_atom": 40, "cohesive_energy_eV_per_atom": 2.62, "band_gap_eV": 0.0, "states_at_fermi_level_per_eV_per_atom": 0.41, "unenhanced_sommerfeld_coefficient_mJ_per_K2_per_mol_of_atoms": 0.97, "density_g_per_cm3": 7.24, "volume_Å3_per_atom": 15.77, "magnetic_order": "none", "dimensions_of_bonding": 3, "is_polar": false, "nearest_neighbours_Å": {"Cu–Zn": 2.45, "Zn–Zn": 2.64, "Zr–Zn": 2.81}, "neighbours": {"Zr": "12 Zn (8 at 2.81 and 4 at 2.92 Å) and 2 Cu at 3.23 Å", "Cu": "8 Zn at 2.45 Å and 2 Zr at 3.23 Å", "Zn1": "8 Zn at 2.81 Å and 4 Zr at 2.92 Å [cuboctahedron]", "Zn2": "2 Cu at 2.45 Å, 7 Zn (1 at 2.64, 2 at 2.81 and 4 at 2.92 Å) and 2 Zr at 2.81 Å"}, "lowest_mixture_of_other_formulas": [{"formula": "ZrCu3Zn9", "space_group": "C2/m", "share_of_atoms": 0.619, "formation_energy_eV_per_atom": -0.195, "structure_is_by_analogy": true}, {"formula": "ZrZn3", "space_group": "P6_3/mmc", "share_of_atoms": 0.381, "formation_energy_eV_per_atom": -0.322, "structure_is_from": "the Materials Project"}], "energy_above_that_mixture_meV_per_atom": 40}, "structure": {"cell": {"a": 4.132, "c": 6.466}, "sites": [["Zr", "1a", 0, 0, 0], ["Cu", "1b", 0, 0, 0.5], ["Zn", "1c", 0.5, 0.5, 0], ["Zn", "4i", 0, 0.5, 0.2956]], "relaxed_in": "r²SCAN", "before_relaxation": {"source": "a calculated one from the Alexandria database", "space_group": "P4/mmm", "cell": {"a": 4.187, "c": 6.545}, "sites": [["Zr", "1a", 0, 0, 0], ["Cu", "1b", 0, 0, 0.5], ["Zn", "1c", 0.5, 0.5, 0], ["Zn", "4i", 0, 0.5, 0.2937]]}}, "notes_on_the_results": {"notes": ["The relaxed crystal is itself among the listed phases, one from Alexandria.", "No lower state came from starting with parallel or opposed spins."]}, "run_times": {"relaxation_and_ground_state": ["The learned potential PET-MAD, first guess at the structure, which DFT may not use (7 atoms): 11 s on 4 vCPUs (Intel Xeon).", "r²SCAN single point, 11 runs: from 6 s (7 atoms, 294 k-points, light settings) to 26 s (7 atoms, 294 k-points, spin-polarised, light settings) on 4 vCPUs, summing to 2.5 min.", "r²SCAN relaxation, 2 runs (7 atoms, 5 steps): 9 s (384 k-points) and 25 s (810 k-points) on 4 vCPUs.", "r²SCAN single point with band energies (7 atoms, 384 k-points, bands at 186 k-points): 9 s on 4 vCPUs (AMD EPYC 9R45).", "Together these used 14 vCPU-minutes."]}}